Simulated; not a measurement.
{"formula": "CsClO2", "space_group": "Cmcm", "property": "effective masses", "method": {"name": "r²SCAN without spin–orbit coupling or phonons, as the bare bands' conductivity masses, averaged over each edge's carriers at 300 K", "program": "The DFT code and BoltzTraP2 26.3.1", "known_error": "In our tests against HSE06 with spin–orbit coupling, r²SCAN's mean masses were 8% off for the electrons of 12 semiconductors and 13% off for the holes of nine, which were mostly too light."}, "notes": ["A carrier's mass is the harmonic mean over directions.", "The distance to the next band is the least at one k-point, among the states within 0.1 eV of the edge.", "Coordinates of k are in the reciprocal axes of the conventional cell.", "The remaining notes are on the crystal's structure and ground state.", "The gap in r²SCAN is typically 20 to 30% too narrow, by our tests."], "structure": {"cell": {"a": 6.571, "b": 6.642, "c": 8.469}, "sites": [["Cs", "4a", 0, 0, 0], ["Cl", "4c", 0, 0.4667, 0.25], ["O", "8g", 0.1951, 0.3298, 0.25]], "relaxed_in": "r²SCAN", "starting_structure": "a calculated one from the Materials Project"}, "values": {"electron_mass_mₑ": 0.89, "electron_masses_by_direction_mₑ": {"along a": 0.57, "along b": 1.0, "along c": 1.6}, "electron_density_of_states_mass_mₑ": 0.93, "effective_density_of_conduction_states_at_300_K_per_cm3": 2.3e+19, "conduction_bottom_at": "zone-boundary point k = (0, 1, 0)", "distance_to_the_next_conduction_band_eV": 0.18, "hole_mass_mₑ": 2.5, "hole_masses_by_direction_mₑ": {"along a": 1.9, "along b": 2.5, "along c": 3.8}, "hole_density_of_states_mass_mₑ": 2.4, "effective_density_of_valence_states_at_300_K_per_cm3": 9.3e+19, "valence_top_at": "Γ", "distance_to_the_next_valence_band_eV": 0.06}, "ground_state": {"method": "r²SCAN", "program": "dft", "energy_above_hull_meV_per_atom": 358, "magnetic_order": "none"}, "run_times": {"this_property": ["r²SCAN single point with band energies (8 atoms, 75 k-points, bands at 62 k-points): 30 s on 4 vCPUs (Intel Xeon).", "r²SCAN single point with band energies, 4 runs (8 atoms, 75 k-points): from 5 s (bands at 198 k-points) to 10 s (bands at 320 k-points) on 16 vCPUs (AMD EPYC), summing to 32 s.", "BoltzTraP2, band interpolation and Boltzmann transport (8 atoms, 6 bands, 512 irreducible k-points): 5 s on 4 vCPUs (Intel Xeon).", "Together these used 11 vCPU-minutes."]}}